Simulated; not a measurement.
{"formula": "La4Co3RuO12", "space_group": "P-1", "property": "effective masses", "method": {"name": "r²SCAN+U without spin–orbit coupling or phonons, as the bare bands' conductivity masses, averaged over each edge's carriers at 300 K", "program": "The DFT code and BoltzTraP2 26.3.1"}, "notes": ["A carrier's mass is the harmonic mean over directions.", "The distance to the next band is the least at one k-point, among the states within 0.1 eV of the edge.", "A density-of-states mass is that of one band with both spins which would hold as many carriers.", "The moments are held in their order, which a real crystal may have lost at 300 K. Another order, even of nearly the same energy, can halve or double a heavy mass.", "These masses can depend strongly on the U, and with the same U two codes differed by a quarter in one of our tests. Real carriers in such a crystal may hop as small polarons, which are left out.", "Coordinates of k are in the reciprocal axes of the conventional cell.", "The remaining notes are on the crystal's structure and ground state.", "r²SCAN+U can choose the wrong magnetic order, or give one to a crystal that really has none."], "caution": "Some of these results are doubtful; see the notes after them.", "values": {"electron_mass_mₑ": 4.1, "electron_masses_by_direction_mₑ": {"at 4° from b": 1.8, "at 26° from [101]": 9.8, "at 7° from [10−1]": 14}, "electron_density_of_states_mass_mₑ": 6.6, "effective_density_of_conduction_states_at_300_K_per_cm3": 4.2e+20, "conduction_bottom_at": "near k = (0.16, 0.07, −0.48)", "distance_to_the_next_conduction_band_of_its_spin_eV": 0.01, "distance_to_the_conduction_bottom_of_the_other_spin_eV": 1.23, "hole_mass_mₑ": 1.6, "hole_masses_by_direction_mₑ": {"at 5° from the normal to the bc plane": 1.1, "at 5° from b": 1.2, "along c": 13}, "hole_density_of_states_mass_mₑ": 1.7, "effective_density_of_valence_states_at_300_K_per_cm3": 5.6e+19, "valence_top_at": "zone-boundary point k = (0.5, 0, 0.5)", "distance_to_the_next_valence_band_of_its_spin_eV": 0.11, "distance_to_the_valence_top_of_the_other_spin_eV": 0.05}, "structure": {"cell": {"a": 5.535, "b": 5.58, "c": 7.86, "alpha": 89.83, "beta": 89.7, "gamma": 90.24}, "sites": [["La", "2i", 0.0099, 0.4554, 0.7628], ["La", "2i", 0.4953, 0.9643, 0.7624], ["Co", "1a", 0, 0, 0], ["Co", "1b", 0, 0, 0.5], ["Co", "1e", 0.5, 0.5, 0], ["Ru", "1h", 0.5, 0.5, 0.5], ["O", "2i", 0.077, 0.9836, 0.2435], ["O", "2i", 0.2206, 0.7041, 0.542], ["O", "2i", 0.2067, 0.7206, 0.9617], ["O", "2i", 0.2784, 0.208, 0.9622], ["O", "2i", 0.2983, 0.2189, 0.5443], ["O", "2i", 0.4242, 0.4867, 0.2584]], "relaxed_in": "r²SCAN+U (U = 2.3 eV on Co)", "starting_structure": "a guess, made by putting other elements into another crystal's structure, and relaxing or resizing it with learned potentials"}, "ground_state": {"method": "r²SCAN+U", "program": "dft", "energy_above_hull_meV_per_atom": 0, "magnetic_order": "ferromagnetic", "kind_of_order_is_decided_in_this_method": false}, "notes_on_the_results": {"notes": ["HSE06 puts the conduction bottom at zone-boundary point k = (0.5, 0, 0.5), so the electrons' masses may differ from these.", "HSE06 puts the valence top at zone-boundary point k = (0.5, −0.5, 0), so the holes' masses may differ from these.", "The gap of these bands, 0.99 eV, is well under HSE06's, 1.72, but HSE06 can overstate the gaps of such compounds, so either may be the nearer.", "The remaining notes are on the crystal's structure and ground state.", "The magnetic order is undecided, since the lowest states are too close to rank with confidence.", "The gap depends on the order: in r²SCAN+U and on the same k-points, another state, with opposed spins and no net moment, has a gap that is 0.14 eV wider.", "The crystal has moments on Ru, which has no U, and in our tests on such compounds the gap in r²SCAN+U was typically a third of HSE06's.", "The ground state leaves out spin–orbit coupling, which is strong on Ru, and can change or remove the moments, and with them the order and any gap."], "on_the_method": {"known_error": "We have no test on magnets or on bands as narrow as its electrons', whose masses depend strongly on the functional and the U, and whose real carriers often hop as small polarons."}}, "run_times": {"this_property": ["r²SCAN+U single point with band energies, 6 runs (20 atoms, 192 k-points, spin-polarised): from 25 s (bands at 1 k-point) to 74 s (bands at 320 k-points) on 16 vCPUs (AMD EPYC), summing to 5.7 min.", "BoltzTraP2, band interpolation and Boltzmann transport (20 atoms, 11 bands, 624 irreducible k-points): 9 s on 4 vCPUs (AMD EPYC).", "Together these used 91 vCPU-minutes."]}}